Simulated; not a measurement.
{"formula": "Y2FeNiSi4", "space_group": "Amm2", "property": "plasma frequency and Fermi velocity", "method": {"name": "r²SCAN", "program": "The DFT code and BoltzTraP2 26.3.1", "known_error": "In our tests on 28 metals, its plasma frequencies missed the measured ones by 13% in the median and were mostly too high, most of all in the magnets Fe and FeSn, at 1.7 and 2.6 times the measured."}, "notes": ["BoltzTraP2 interpolated the bands from 978 irreducible k-points. The sums over the Fermi surface are at 300 K, without spin–orbit coupling. The plasma frequency is Drude's, unscreened. All electrons are taken to have one mean free path λ, which isn't calculated. Correlations that make electrons heavier are left out.", "These are the figures of the magnetic order that is given, and can change much with that order.", "The remaining notes are on the crystal's structure and ground state.", "r²SCAN puts the magnetic metals Cr, Fe and Co too low in energy beside many of their compounds, so one that has been made can seem unstable, most of all where that element is among its competing phases.", "r²SCAN can give a metal moments that are too large, or that the real one lacks, and can choose the wrong order."], "structure": {"cell": {"a": 3.966, "b": 4.044, "c": 16.376}, "sites": [["Y", "2a", 0, 0, 0], ["Y", "2b", 0.5, 0, 0.2104], ["Fe", "2a", 0, 0, 0.7876], ["Ni", "2b", 0.5, 0, 0.4293], ["Si", "2a", 0, 0, 0.3569], ["Si", "2a", 0, 0, 0.6485], ["Si", "2b", 0.5, 0, 0.5655], ["Si", "2b", 0.5, 0, 0.858]], "relaxed_in": "r²SCAN", "starting_structure": "a calculated one from the Open Quantum Materials Database"}, "values": {"plasma_frequency_eV": 3.03, "rms_fermi_velocity_1e5_m_per_s": 3.78, "resistivity_times_mean_free_path_1e-16_ohm_m2": 21.1, "lowest_plasma_frequency_eV": 1.83, "highest_plasma_frequency_eV": 3.64, "resistivity_times_mean_free_path_along_best_axis_1e-16_ohm_m2": 14.3, "resistivity_times_mean_free_path_along_worst_axis_1e-16_ohm_m2": 52.4}, "ground_state": {"method": "r²SCAN", "program": "dft", "energy_above_hull_meV_per_atom": 51, "magnetic_order": "antiferromagnetic"}, "notes_on_the_results": {"notes": ["The plasma frequency is 3.64 eV along b, 3.31 along a and 1.83 along c, with a root mean square of 3.03. On their own k-mesh, these sums have 0.40 states per eV and atom at the Fermi level.", "The resistivity times λ is 14.3 × 10⁻¹⁶ Ω m² along b, 19.0 along a and 52.4 along c, with a harmonic mean of 21.1."]}, "run_times": {"this_property": ["r²SCAN single point with band energies, 8 runs (16 atoms, 384 k-points, spin-polarised): from 56 s (bands at 60 k-points) to 2.1 min (bands at 320 k-points) on 16 vCPUs (AMD EPYC), summing to 13 min.", "BoltzTraP2, band interpolation and Boltzmann transport, 4 runs (16 atoms, 18 bands): from 5 s (141 irreducible k-points) to 12 s (978 irreducible k-points) on 4 vCPUs (AMD EPYC), summing to 30 s.", "Together these used 3.5 vCPU-hours."]}}